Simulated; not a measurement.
{"fragment": "ring-C6", "formula": "C6", "abbreviations": {"ring-C6": "a ring of bare carbon atoms, C6"}, "face": "NbSi₂(10-12)", "about": "Part of a survey of atoms and small clusters of C, B, Si and P, some with N or O, which a precursor or co-reactant might leave in the thermal atomic layer deposition of NbSi2 on itself. The slab was cut from the crystal at rev-vdW-DF2's lattice (a = 4.810, c = 6.607 Å), and is 7.6 Å thick, with its lowest 52% of atoms held and Si outermost. In rev-vdW-DF2 it had the lowest surface energy, by only 1 to 3%, of 24 endings of 6 low-index faces that aren't polar, each in its smallest cell, at chemical potentials midway between those of the film's equilibria with its two neighbouring solids. In rev-vdW-DF2's tests of this slab with Cl, CO and an adatom, a finer k-mesh than the energies' moved an energy of adsorption by up to 0.006 eV (0.5%), a wider cell (where the site was the same) by 0.01 eV (1.0%), and more held layers by 0.03 eV (2.5%), where the percentages are of those energies' mean size.", "method": "Plane-wave PAW DFT. rev-vdW-DF2 made the structures and vibrations, from starts that learned potentials proposed, and r²SCAN+rVV10, optB88-vdW and RPBE are single points on those structures. optB88-vdW is close kin to rev-vdW-DF2, so their agreement shows little, and RPBE has no dispersion, so it binds large fragments too weakly. A star marks what is adsorbed. Each fragment is alone in its cell on a clean face, where a film that grows is crowded and rough. Energies are electronic, with no zero-point energy unless they say so. The slab is Nb27Si60, with its lowest 45 atoms held, in a cell of 1.53 nm² by 22.5 Å, with a dipole correction. Its k-mesh is 2×2 shifted for structures and 3×3 shifted for energies, which are extrapolated from a Gaussian smearing of 0.2 eV. Each energy had a search for lower electronic states. rev-vdW-DF2's also tested for a magnet, and the other methods have spin only where it found one. Free molecules and solids were relaxed in rev-vdW-DF2 too, in cells and meshes of their own, and each method has one cutoff for them and the slab. Atoms count as bonded within 1.22 times the sum of their covalent radii plus 0.1 Å, and hollows of different stacking aren't told apart. Wavenumbers are with the slab held still, so by the reduced mass the stretch of a bond to one of its atoms is too low, by up to about half where that atom is much the lighter.", "search": "The learned potential PET-MAD relaxed 112 starts, which were made by docking it at random sites. It then tried 96 changes to the lowest. Another learned potential relaxed 144 more starts. DFT relaxed 3 of the proposed structures.", "known_errors": ["Against 9 binding energies of H, O and small molecules on Ru, Rh and Ir, derived from measurements, the mean absolute error was 0.33 eV (29% of the mean size) in rev-vdW-DF2, 0.49 (43%) in r²SCAN+rVV10, 0.33 (29%) in optB88-vdW and 0.29 (25%) in RPBE. In rev-vdW-DF2, all of them were too strong. RPBE's error is mostly that of NH₃ and two alkanes, which it binds too weakly or not at all. In rev-vdW-DF2, 7 differences between them of over 0.2 eV (0.61 on average) were 25% off, and 100% had the right sign. So rev-vdW-DF2 missed our pass mark (0.2 eV and 25%, with differences under 50% off and 85% right in sign). Trends between faces are barely tested. No measured case had a halogen, a precursor or a large ligand, or was on Mo or a compound.", "No measured case had B, Si, P, a bare cluster or a C–C scission, and the error in an energy of formation grows with each atom.", "A random 75 early fragments were searched again, about three times as hard and from another seed. In rev-vdW-DF2 that found a state over 0.1 eV lower (3% of a mean formation energy) in 6 of them, by at most 0.8 eV. The larger ones among them had had about 50 to 65 starts on PET-MAD, where later ones have 112."], "first_starts_that_became_something_else_on_PET-MAD": {"[C]1[C][C]2[C][C]2[C]1*": 6, "chain-C6*": 4}, "formation_energy_eV": {"reaction": "6 CH4(g) → ring-C6* + 12 H2(g)", "rev-vdW-DF2": 9.71, "r²SCAN+rVV10": 11.04, "optB88-vdW": 9.74, "RPBE": 11.67, "range": "1.96 eV, 19% of their mean size (1.33 eV without RPBE)", "signs": "agree"}, "formation_energy_per_atom_eV": {"rev-vdW-DF2": 1.62, "r²SCAN+rVV10": 1.84, "optB88-vdW": 1.62, "RPBE": 1.94}, "in_rev-vdW-DF2": {"bonded": "C to 2 Nb; C to 2 Nb and 1 Si (×2); C to 1 Nb and 1 Si (×3)", "bonds_to_the_slab_Å": {"C1–Nb(s)": [2.27, 2.31], "C2–Si(s)": [1.91], "C2–Nb(s)": [2.48, 2.8], "C3–Si(s)": [1.99], "C3–Nb(s)": [2.55], "C4–Nb(s)": [2.29, 2.37], "C4–Si(s)": [2.33], "C5–Si(s)": [1.86], "C5–Nb(s)": [2.29], "C6–Si(s)": [1.91], "C6–Nb(s)": [2.25]}, "own_bonds_Å": {"C1–C2": 1.45, "C2–C3": 1.45, "C3–C4": 1.42, "C4–C5": 1.45, "C1–C6": 1.47, "C5–C6": 1.46}, "bader_charge_e": -3.86, "bader_charges_e": {"C1": -0.44, "C2": -0.76, "C3": -0.62, "C4": -0.49, "C5": -0.8, "C6": -0.76}, "work_function_eV": {"clean": 4.98, "with_it": 4.86}, "d_band_centre_of_the_bonded_atoms_when_clean_eV": 0.61, "largest_move_of_a_slab_atom_Å": 1.19, "wavenumbers_cm-1": "253 272 344 386 412 461 548 563 634 675 722 920 942 990 1037 1143 1147 1256", "poses_and_their_eV_above_it_on_the_structures_mesh": [["C to 2 Nb; C to 2 Nb and 1 Si (×2); C to 1 Nb and 1 Si (×3)", 0.0], ["C to 1 Nb and 1 Si (×4); C to 2 Nb; C to 2 Nb and 1 Si", 0.32], ["C to 1 Nb and 1 Si (×5); C to 1 Nb", 0.46]], "structure_Å": "C1 0.00 0.00 0.35; C2 -0.37 -1.40 0.46; C3 0.61 -2.45 0.69; C4 1.98 -2.09 0.83; C5 2.32 -0.69 0.95; C6 1.37 0.39 0.70; Nb(s) -1.45 0.37 -1.41; Nb(s) 1.45 -0.90 -1.15; Si(s) -2.04 -2.16 -0.07; Si(s) 0.25 -4.33 0.13; Nb(s) 2.85 -3.59 -0.66; Si(s) 3.97 -1.08 0.16; Si(s) 2.23 1.77 -0.29"}, "notes_on_the_results": {"doubts": ["It moves an atom of the slab by 1.19 Å, so it doesn't simply lie on the face as that was cut."]}, "run_times": ["a search for a fragment's poses with the learned potential PET-MAD (93 atoms): 1,277 s on 16 vCPUs (Intel Xeon).", "relaxations with a learned potential, and not DFT (93 atoms): 9 s on one shared H100.", "rev-vdW-DF2 relaxation of a slab, 4 runs (87 to 93 atoms): 33 to 137 s each on 16 vCPUs (AMD EPYC).", "rev-vdW-DF2 single point on a slab, with a search for lower electronic states, 3 runs (87 to 93 atoms): 16 to 246 s each on 16 vCPUs (AMD EPYC).", "r²SCAN+rVV10 single point on a slab, with a search for lower electronic states, 2 runs (87 to 93 atoms): 126 to 186 s each on 16 vCPUs (AMD EPYC, Intel Xeon).", "optB88-vdW single point on a slab, with a search for lower electronic states, 2 runs (87 to 93 atoms): 36 to 41 s each on 16 vCPUs (AMD EPYC).", "RPBE single point on a slab, with a search for lower electronic states, 2 runs (87 to 93 atoms): 31 to 35 s each on 16 vCPUs (AMD EPYC).", "rev-vdW-DF2 force constants of an adsorbate by finite differences in the DFT code (93 atoms): 698 s on 16 vCPUs (AMD EPYC)."]}